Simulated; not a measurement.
{"formula": "OsTe2", "space_group": "Pnnm", "property": "lattice thermal conductivity", "of": {"temperature_K": 300}, "method": {"name": "the phonons' Boltzmann equation with three-phonon, four-phonon and isotope scattering, and wave-like tunnelling between branches, on forces from r²SCAN", "program": "The DFT code, phono3py 4.13 and FourPhonon 1.3, with our own scripts for the force constants", "known_error": "In our test of r²SCAN near 300 K on 44 crystals that are bonded in three dimensions, it lay typically 13% above single crystals' measured values and 50% above polycrystals', and one in ten was off by a factor of 2."}, "notes": ["The conductivity is a mean over directions, for the perfect lattice as it is at 0 K, whether or not that survives to this temperature.", "The force constants were fitted to the forces in 156 randomly displaced supercells, with Born charges found by perturbation theory with r²SCAN.", "The strongest bonds set the cubic forces' share, which says little of a loosely held atom.", "The carriers' medians are weighted by the heat that each mode carries, and that of the free path needn't be the product of the other two. These medians follow whichever modes still carry the heat, so more scattering can raise them.", "Branches are counted from the lowest at each wavevector.", "The phonons' mesh has 2,145 wavevectors, and a listed mode's share of the heat is that of all its equivalent wavevectors together. The modes nearest Γ also stand for the longer waves that the mesh misses, so their shares, and those of the lowest frequencies, depend on the mesh.", "The grains' walls are taken to scatter every phonon. The values by axis within one grain include tunnelling.", "Wavevectors q are in the reciprocal axes of the conventional cell.", "The values leave out spin–orbit coupling."], "caution": "The crystal's structure or ground state is in some doubt; see the notes after the results.", "structure": {"cell": {"a": 5.32, "b": 6.436, "c": 4.072}, "sites": [["Os", "2a", 0, 0, 0], ["Te", "4g", 0.2224, 0.367, 0]], "relaxed_in": "r²SCAN", "starting_structure": "a calculated one from the Materials Cloud three-dimensional crystals database, as copied in the data set Massive Atomic Diversity"}, "values": {"conductivity_W_per_m_K": 30, "conductivity_by_axis_W_per_m_K": {"a": 27, "b": 24, "c": 39}, "isotopically_pure_conductivity_W_per_m_K": 34, "conductivity_in_100_nm_grains_W_per_m_K": 15, "conductivity_by_axis_within_one_100_nm_grain_W_per_m_K": {"a": 14, "b": 12, "c": 20}, "frequency_below_which_heat_is_carried_in_100_nm_grains_cm-1": {"50%": 98, "90%": 155}, "percent_of_heat_by_the_lowest_three_branches_in_100_nm_grains": 55, "lattice_thermal_diffusivity_mm2_per_s": 18, "isochoric_heat_capacity_MJ_per_m3_K": 1.69, "heat_carriers": {"median_free_path_nm": 85, "median_speed_km_per_s": 2.4, "median_lifetime_ps": 37, "percent_of_heat_capacity_that_carries_half_the_heat": 5.5}, "frequency_below_which_heat_is_carried_cm-1": {"50%": 83, "90%": 143}, "percent_of_heat_by_frequency_cm-1": {"0 to 20": 5, "20 to 40": 13, "40 to 60": 14, "60 to 80": 16, "80 to 100": 18, "100 to 120": 12, "120 to 140": 12, "140 to 160": 6, "160 to 180": 2, "over 180": 3}, "percent_of_heat_by_branch": {"1": 27, "2": 19, "3": 22, "4": 8, "5": 6, "6": 5, "7 to 18": 13}, "modes_that_carry_the_most_heat": [{"branch": 3, "at": "q = (1/13, 0, 0)", "equivalent_wavevectors": 2, "frequency_cm-1": 21, "speed_km_per_s": 4.3, "lifetime_ps": 410, "percent_of_heat": 1.2}, {"branch": 3, "at": "q = (0, 0, 1/15)", "equivalent_wavevectors": 2, "frequency_cm-1": 26, "speed_km_per_s": 4.8, "lifetime_ps": 220, "percent_of_heat": 1.0}, {"branch": 1, "at": "q = (1/13, 1/11, 1/15)", "equivalent_wavevectors": 8, "frequency_cm-1": 21, "speed_km_per_s": 2.7, "lifetime_ps": 240, "percent_of_heat": 0.9}, {"branch": 3, "at": "q = (0, 1/11, 1/15)", "equivalent_wavevectors": 4, "frequency_cm-1": 33, "speed_km_per_s": 4.5, "lifetime_ps": 150, "percent_of_heat": 0.9}, {"branch": 2, "at": "q = (1/13, 1/11, 0)", "equivalent_wavevectors": 4, "frequency_cm-1": 19, "speed_km_per_s": 2.8, "lifetime_ps": 400, "percent_of_heat": 0.9}, {"branch": 3, "at": "q = (1/13, 1/11, 1/15)", "equivalent_wavevectors": 8, "frequency_cm-1": 42, "speed_km_per_s": 4.7, "lifetime_ps": 73, "percent_of_heat": 0.8}, {"branch": 1, "at": "q = (0, 1/11, 0)", "equivalent_wavevectors": 2, "frequency_cm-1": 11, "speed_km_per_s": 2.4, "lifetime_ps": 880, "percent_of_heat": 0.8}, {"branch": 3, "at": "q = (0, 1/11, 0)", "equivalent_wavevectors": 2, "frequency_cm-1": 25, "speed_km_per_s": 5.2, "lifetime_ps": 180, "percent_of_heat": 0.8}], "heat_capacity_weighted_anharmonic_linewidth_percent_of_frequency": 0.15, "cubic_forces_at_classical_thermal_displacements_percent_of_harmonic": 11, "four_phonon_percent_of_heat_carrying_phonons_scattering": 5, "tunnelling_percent_of_conductivity": 0}, "ground_state": {"method": "r²SCAN", "program": "dft", "energy_above_hull_meV_per_atom": 0, "magnetic_order": "none"}, "notes_on_the_results": {"notes": ["The conductivity would be 6% higher without four-phonon scattering, and 1% lower in the relaxation-time approximation.", "Our own correction for the longest sound waves, which phono3py's mesh samples poorly, gives 5% of the conductivity.", "By the fitted force constants, the lowest optical mode at Γ is 97 cm⁻¹, moving the atoms mostly along c, with 64% of its kinetic energy on Os and 36% on Te; and the lowest mode of the waves that double the cell, at q = (0, 1/2, 0), is 61 cm⁻¹, moving the atoms mostly along c, with 51% of its kinetic energy on Te and 49% on Os. A mode can be low because its atoms are heavy, so these shares needn't show which atom is held most loosely.", "A separate calculation of its harmonic spectrum, by frozen waves, found no imaginary mode at its own wavevectors.", "The remaining notes are on the crystal's structure and ground state.", "Without spin–orbit coupling, a narrow gap in r²SCAN of a compound of Sb, Te, Hg or Tl can be too wide as well as too narrow."]}, "run_times": {"this_property": ["Drawing of randomly displaced supercells: 1 s on 4 vCPUs (AMD EPYC).", "r²SCAN single point, 154 runs: from 14 s (18 atoms, 12 k-points) to 38 s (24 atoms, 18 k-points) on 4 vCPUs (AMD EPYC), summing to 63 min.", "r²SCAN single point, 6 runs: from 14 s (18 atoms, 48 k-points) to 21 s (30 atoms, 3×3×3 k-mesh) on 16 vCPUs (AMD EPYC), summing to 1.7 min.", "r²SCAN DFPT permittivity and Born charges with their ground state (6 atoms, 160 k-points, further k-points of its own for the field's response): 24 s on 16 vCPUs (AMD EPYC).", "phono3py and FourPhonon, phonon Boltzmann transport with three-phonon scattering and randomly sampled four-phonon processes, after a fit of force constants to given forces (6 atoms, 2,145 three-phonon q-points): 4.9 min on 16 vCPUs (AMD EPYC).", "Together these used 6.1 vCPU-hours."]}}